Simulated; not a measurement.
{"material": "amorphous Ta₇₂Hf₁₅Zr₁₃ oxide", "nominal_atomic_percent": {"Hf": 4.46, "O": 70.24, "Ta": 21.43, "Zr": 3.87}, "how_its_cells_were_made": "The learned potential PET-MAD-S 1.6 cooled 6 melts of about 102 atoms (starting temperature 4200 to 4400 K) at 92 to 97 K/ps, with its pressure corrected to DFT's, to 45% of their starting temperature, and then to 300 K in a few ps. VASP, in r²SCAN+rVV10 without spin, then relaxed each glass's atoms and volume at 0 K. Springs kept the hot anions from pairing. So fast a quench leaves more disorder than a real glass has, and the composition may really crystallise or unmix.", "cell": "Number 6 of 6. One cell's values scatter about the glass's.", "atoms_in_the_cell": {"Hf": 4, "O": 71, "Ta": 22, "Zr": 4}, "structure": {"method": "A learned potential's quench, last relaxed in r²SCAN+rVV10 by our DFT code.", "cubic_cell_side_angstrom": 10.951, "positions_angstrom": {"Hf": [[4.83, 0.42, 5.52], [0.54, 10.18, 10.54], [9.04, 8.22, 5.95], [10.34, 0.75, 2.25]], "O": [[7.44, 5.14, 4.5], [0.79, 6.46, 9.27], [5.16, 2.65, 8.66], [8.98, 5.99, 10.4], [7.12, 7.04, 1.33], [3.4, 0.74, 4.2], [3.41, 7.32, 2.29], [7.27, 7.3, 6.2], [7.4, 3.67, 0.18], [4.48, 7.2, 10.94], [9.19, 4.75, 7.61], [0.01, 0.51, 8.76], [8.75, 10.32, 5.65], [10.55, 8.73, 4.45], [3.46, 9.7, 1.21], [6.65, 1.13, 0.78], [10.72, 9.31, 6.89], [6.73, 0.8, 6.66], [4.96, 9.34, 5.4], [7.83, 9.35, 0.12], [6.14, 4.65, 6.8], [9.39, 5.21, 2.72], [9.58, 1.59, 6.74], [8.32, 7.98, 3.66], [7.65, 2.83, 5.51], [6.35, 0.54, 4.09], [10.11, 7.06, 7.36], [5.62, 5.15, 1.35], [2.64, 2.19, 8.13], [4.23, 3.43, 3.0], [8.15, 9.04, 7.82], [3.62, 5.2, 8.86], [2.15, 0.43, 10.15], [0.39, 3.5, 7.13], [2.16, 9.34, 3.84], [5.36, 8.56, 8.22], [0.81, 10.29, 1.67], [9.4, 1.84, 4.0], [3.69, 10.64, 7.29], [5.49, 6.61, 3.77], [0.27, 5.3, 0.76], [7.89, 2.57, 8.56], [3.09, 7.58, 8.36], [6.79, 7.42, 9.75], [1.15, 8.18, 0.39], [1.87, 2.94, 4.48], [5.43, 10.25, 10.17], [7.26, 3.02, 2.79], [4.48, 6.8, 6.29], [4.8, 2.37, 6.04], [8.02, 0.14, 9.28], [1.32, 2.35, 1.87], [2.1, 8.67, 6.28], [1.22, 0.51, 6.4], [4.29, 1.23, 1.74], [10.26, 4.0, 4.97], [9.83, 6.43, 5.06], [1.36, 6.18, 6.64], [9.71, 2.56, 1.43], [10.23, 8.63, 9.69], [1.55, 9.43, 8.76], [9.61, 7.86, 1.45], [0.46, 0.47, 4.06], [5.94, 9.16, 2.08], [10.09, 3.03, 9.96], [0.85, 7.17, 2.81], [5.99, 5.25, 9.48], [1.74, 3.44, 10.28], [9.9, 0.4, 0.25], [4.27, 3.26, 0.08], [8.72, 10.52, 2.61]], "Ta": [[7.95, 8.91, 1.95], [10.6, 7.02, 10.64], [7.87, 0.94, 5.02], [7.18, 5.58, 10.87], [5.22, 6.89, 1.98], [9.69, 3.05, 8.12], [4.0, 8.58, 6.8], [10.0, 6.95, 3.18], [8.53, 3.84, 3.83], [2.04, 8.61, 2.08], [6.98, 9.28, 9.34], [2.91, 2.18, 3.1], [6.22, 2.78, 7.14], [6.11, 6.09, 5.55], [2.1, 0.42, 8.25], [3.51, 3.44, 9.38], [10.68, 5.34, 6.44], [0.99, 7.8, 7.86], [0.92, 9.87, 5.14], [0.36, 3.49, 0.54], [4.75, 6.81, 9.21], [5.07, 10.58, 1.02]], "Zr": [[5.65, 2.94, 1.51], [0.28, 2.17, 5.34], [8.28, 1.74, 10.71], [9.38, 10.73, 7.77]]}}, "density": {"method": "The volume that VASP's r²SCAN+rVV10 gave after the learned potential's quench.", "known_error": "It was 4% from the measured density (root mean square) in 45 oxide glasses and dense films.", "g_per_cm3": 7.83}, "thermal_conductivity": {"method": "Calculated by the harmonic theory of Allen and Feldman, in r²SCAN+rVV10 without spin, by our plane-wave PAW DFT code. That relaxed the cell's atoms again at its volume, to 0.003 eV/Å, and found its force constants by perturbation theory, at 500 eV and Γ. They were interpolated to 4×4×4 wavevectors, with the long-ranged forces of the Born charges. A mode's diffusivity sums its couplings to the others by the heat flux, and we gave that sum's delta function a Gaussian's standard deviation of 1.1 meV, which is four spacings of the lower half of the modes. The modes have Bose–Einstein statistics, and the structure is frozen at every temperature. Anharmonicity, the long free paths of sound waves, any electrons' heat and a film's interfaces are left out.", "known_error": "It usually reads low, and it failed its check on films. For about 55 bulk oxide glasses at room temperature, it gave a median 0.8 of the measured value, and 0.65 to 1.1 for eight in ten. About a quarter of those were measured as diffusivities, which we multiplied by our own heat capacities. For 19 oxide and nitride films the median was 0.8 too, but that range was 0.5 to 1.6, and it predicted the changes between one laboratory's films no better than assuming none. In–Zn and In–Ga–Zn oxides read 0.45 to 0.75, and no oxide of Hf or Zr could be checked. Other temperatures are nearly unchecked, and the cold values can be much lower still, as Si₃N₄'s was at 100 K.", "at_300_k_w_per_m_k": 0.747, "along_x_y_and_z_at_300_k_w_per_m_k": [0.738, 0.768, 0.734], "by_temperature_w_per_m_k": {"100 K": 0.37, "150 K": 0.511, "200 K": 0.616, "250 K": 0.692, "300 K": 0.747, "400 K": 0.818, "500 K": 0.858, "600 K": 0.883}}, "dielectric_response": {"method": "Perturbation theory in r²SCAN+rVV10 by our DFT code, on a shifted 2×2×2 mesh, with the ions' part from the harmonic modes at Γ. One soft mode can dominate that part in a cell.", "known_error": "These weren't themselves checked against measurements. In 356 oxide cells both constants were a median 2% above those of a method in VASP, whose static constant erred by about 25% against measured oxides. That one was 1.6 to 1.8 times too high for five of nine films with much La or Zr, and only 0.4 to 0.6 of the four highest measured constants, those of Nb₂O₅, SrTa₂O₆, LaLuO₃ and a bismuth borate.", "electronic_dielectric_constant": 4.51, "static_dielectric_constant": 20.9, "mean_born_charges_e": {"Hf": 5.08, "O": -2.51, "Ta": 6.19, "Zr": 5.42}}, "run_times": ["r²SCAN+rVV10 relaxation, perturbation theory with a field and Allen–Feldman sums in our DFT code (101 atoms): 629 s on 16 vCPUs (AMD EPYC)."]}